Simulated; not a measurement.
{"material": "amorphous Nb₄₇Ti₄₇Si₆ oxide", "nominal_atomic_percent": {"Nb": 14.53, "O": 69.09, "Si": 1.85, "Ti": 14.53}, "how_its_cells_were_made": "The learned potential PET-MAD-S 1.6 cooled 6 melts of about 97 atoms (starting temperature 3100 to 4000 K) at 69 to 87 K/ps, with its pressure corrected to DFT's, to 45% of their starting temperature, and then to 300 K in a few ps. VASP, in r²SCAN+rVV10 without spin, then relaxed each glass's atoms and volume at 0 K. Springs kept the hot anions from pairing. So fast a quench leaves more disorder than a real glass has, and the composition may really crystallise or unmix.", "cell": "Number 3 of 6. One cell's values scatter about the glass's.", "atoms_in_the_cell": {"Nb": 14, "O": 67, "Si": 2, "Ti": 14}, "structure": {"method": "A learned potential's quench, last relaxed in r²SCAN+rVV10 by our DFT code.", "cubic_cell_side_angstrom": 10.874, "positions_angstrom": {"Nb": [[0.19, 4.13, 8.14], [2.21, 9.05, 2.14], [6.15, 5.24, 8.13], [5.15, 2.32, 8.4], [0.6, 6.07, 0.47], [4.31, 8.51, 7.72], [8.75, 1.93, 4.09], [5.99, 0.24, 2.26], [7.41, 10.44, 7.84], [4.49, 5.31, 5.53], [2.58, 3.34, 10.86], [1.73, 8.69, 9.26], [2.65, 0.4, 6.57], [1.1, 5.07, 5.45]], "O": [[6.39, 1.12, 7.48], [8.2, 3.18, 5.4], [2.2, 9.48, 0.12], [1.37, 10.08, 5.24], [0.12, 5.7, 7.11], [8.95, 7.65, 8.5], [10.33, 1.48, 5.31], [9.08, 8.19, 3.16], [2.08, 8.26, 7.33], [3.1, 8.35, 3.57], [3.96, 7.73, 1.31], [1.28, 7.37, 1.51], [8.03, 5.39, 8.13], [3.03, 10.2, 8.7], [2.44, 1.46, 10.83], [0.5, 9.43, 2.92], [0.54, 7.02, 4.62], [5.21, 5.12, 1.07], [7.72, 8.99, 6.62], [1.05, 2.17, 2.96], [10.02, 9.81, 0.63], [10.23, 4.97, 9.77], [5.77, 9.37, 8.35], [6.53, 3.51, 8.89], [8.06, 10.08, 9.54], [6.44, 7.3, 2.01], [2.74, 6.03, 5.8], [4.63, 1.76, 3.05], [10.34, 5.71, 2.17], [1.06, 7.02, 9.69], [9.85, 0.42, 3.19], [10.22, 4.74, 4.55], [6.24, 1.8, 1.09], [9.68, 7.26, 10.87], [3.9, 9.84, 6.33], [4.19, 3.39, 10.02], [5.5, 9.59, 3.4], [7.2, 1.05, 3.78], [8.04, 5.7, 3.57], [9.33, 3.02, 2.71], [4.99, 6.46, 4.16], [1.7, 4.35, 3.75], [4.63, 10.47, 1.02], [2.45, 1.34, 4.9], [9.98, 2.66, 7.74], [4.98, 6.89, 7.07], [0.82, 4.11, 0.97], [6.47, 3.93, 2.84], [8.85, 6.7, 5.79], [3.31, 3.38, 1.8], [9.07, 0.32, 7.29], [4.89, 0.99, 9.65], [10.33, 8.67, 6.49], [1.29, 3.59, 6.52], [2.38, 0.04, 2.6], [5.72, 6.23, 9.62], [7.87, 5.34, 0.37], [7.59, 10.27, 1.77], [0.07, 9.54, 9.05], [4.0, 3.78, 4.64], [2.66, 5.54, 0.08], [6.48, 5.2, 6.0], [3.63, 1.76, 7.29], [0.92, 0.74, 7.38], [1.61, 3.67, 9.2], [4.66, 4.2, 7.36], [3.63, 7.75, 9.4]], "Si": [[10.33, 1.27, 6.93], [8.94, 7.91, 6.87]], "Ti": [[9.32, 9.78, 2.27], [0.92, 0.35, 3.69], [4.98, 7.92, 2.97], [9.76, 6.64, 3.67], [3.54, 0.05, 10.48], [9.51, 8.99, 9.98], [8.73, 6.0, 9.79], [1.05, 8.39, 5.77], [0.14, 3.85, 2.74], [3.0, 2.59, 3.55], [8.12, 5.0, 5.25], [4.24, 6.44, 0.05], [5.29, 3.16, 1.78], [6.9, 5.56, 1.89]]}}, "density": {"method": "The volume that VASP's r²SCAN+rVV10 gave after the learned potential's quench.", "known_error": "It was 4% from the measured density (root mean square) in 45 oxide glasses and dense films.", "g_per_cm3": 4.0}, "thermal_conductivity": {"method": "Calculated by the harmonic theory of Allen and Feldman, in r²SCAN+rVV10 without spin, by our plane-wave PAW DFT code. That relaxed the cell's atoms again at its volume, to 0.003 eV/Å, and found its force constants by perturbation theory, at 500 eV and Γ. They were interpolated to 4×4×4 wavevectors, with the long-ranged forces of the Born charges. A mode's diffusivity sums its couplings to the others by the heat flux, and we gave that sum's delta function a Gaussian's standard deviation of 1.2 meV, which is four spacings of the lower half of the modes. The modes have Bose–Einstein statistics, and the structure is frozen at every temperature. Anharmonicity, the long free paths of sound waves, any electrons' heat and a film's interfaces are left out.", "known_error": "It usually reads low, and it failed its check on films. For about 55 bulk oxide glasses at room temperature, it gave a median 0.8 of the measured value, and 0.65 to 1.1 for eight in ten. About a quarter of those were measured as diffusivities, which we multiplied by our own heat capacities. For 19 oxide and nitride films the median was 0.8 too, but that range was 0.5 to 1.6, and it predicted the changes between one laboratory's films no better than assuming none. In–Zn and In–Ga–Zn oxides read 0.45 to 0.75, and no oxide of Hf or Zr could be checked. Other temperatures are nearly unchecked, and the cold values can be much lower still, as Si₃N₄'s was at 100 K.", "at_300_k_w_per_m_k": 0.87, "along_x_y_and_z_at_300_k_w_per_m_k": [0.875, 0.921, 0.814], "by_temperature_w_per_m_k": {"100 K": 0.42, "150 K": 0.591, "200 K": 0.714, "250 K": 0.804, "300 K": 0.87, "400 K": 0.955, "500 K": 1.0, "600 K": 1.04}}, "dielectric_response": {"method": "Perturbation theory in r²SCAN+rVV10 by our DFT code, on a shifted 2×2×2 mesh, with the ions' part from the harmonic modes at Γ. One soft mode can dominate that part in a cell.", "known_error": "These weren't themselves checked against measurements. In 356 oxide cells both constants were a median 2% above those of a method in VASP, whose static constant erred by about 25% against measured oxides. That one was 1.6 to 1.8 times too high for five of nine films with much La or Zr, and only 0.4 to 0.6 of the four highest measured constants, those of Nb₂O₅, SrTa₂O₆, LaLuO₃ and a bismuth borate.", "electronic_dielectric_constant": 4.75, "static_dielectric_constant": 25.8, "mean_born_charges_e": {"Nb": 6.46, "O": -2.56, "Si": 4.37, "Ti": 5.14}}, "run_times": ["r²SCAN+rVV10 relaxation, perturbation theory with a field and Allen–Feldman sums in our DFT code (97 atoms): 507 s on 16 vCPUs (AMD EPYC)."]}